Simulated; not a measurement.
{"formula": "MnFeAlS4", "space_group": "P4_122", "property": "magnetocrystalline anisotropy and orbital moments", "method": {"name": "r²SCAN with spin–orbit coupling, in the projected form, by second variation, without the spins' canting", "program": "dft", "known_error": "On insulators with first-row d³ or high-spin d⁵ ions in our tests, it missed the measured anisotropy by up to 0.35 meV per magnetic atom. On eight of those in the DFT code, second variation missed by up to 0.13 meV, which was half of that crystal's measured value, and gave the wrong sign for one with a tiny anisotropy. r²SCAN has no unique form for spins that can tilt. On 60 random magnets with small cells, in the DFT code but with older PAW data and coarser k-meshes, the spin–orbit part in its multicollinear form, which we trust less, differed from the projected form's by a median of 21%, and had the other sign for 6."}, "notes": ["The anisotropy is for 0 K, and includes the dipolar energy. We haven't tested the orbital moments against measurements.", "An element's sites are numbered as they come in the structure.", "The remaining notes are on the crystal's structure and ground state.", "r²SCAN's large moments can open a gap in a chalcogenide or pnictide of Fe, Co or Ni that is really a metal, as FeSe is, though a real gap may also be over twice as wide.", "r²SCAN can choose the wrong magnetic order, or give one to a crystal that really has none."], "caution": "Some of these results are doubtful; see the notes after them.", "values": {"anisotropy_constant_MJ_per_m3": -0.025, "anisotropy_energy_meV_per_magnetic_atom": -0.01, "easy_plane_at_right_angles_to": "c", "direction_is_clear_of_the_known_error": false, "orbital_moments_μB": {"spins along c": {"Mn": 0.006, "Fe": 0.037, "S1": 0.002}, "spins along a": {"Mn": 0.006, "Fe": 0.037, "S1": 0.003}}}, "structure": {"cell": {"a": 7.162, "c": 10.089}, "sites": [["Mn", "4c", 0.2527, 0.2527, 0.375], ["Fe", "4a", 0, 0.2439, 0], ["Al", "4b", 0.5, 0.2495, 0], ["S", "8d", 0.0167, 0.2537, 0.7563], ["S", "8d", 0.2522, 0.4793, 0.9887]], "relaxed_in": "r²SCAN", "starting_structure": "a calculated one from the Open Quantum Materials Database"}, "ground_state": {"method": "r²SCAN", "program": "dft", "energy_above_hull_meV_per_atom": 35, "magnetic_order": "ferrimagnetic"}, "notes_on_the_results": {"notes": ["In the calculated order, spins are parallel out to 3.53 Å, and opposed in all of the Fe–Mn pairs at 4.19 Å and in all at 4.23 Å. The real crystal's pattern can be another.", "Spin–orbit coupling is added to the collinear state by second variation. In r²SCAN the spin moments within atomic spheres are Mn 3.97, Fe −3.76, S1 −0.15, S2 −0.07 μB. The magnetic atoms are taken to be those of Mn and Fe.", "The spins come out lying in the plane at right angles to c. Along c they cost 0.0102 meV per magnetic atom more, so K = −0.0251 MJ/m³, to within about 0.0047 from the k-points and their smearing. K is less than semilocal functionals usually miss by in an insulator, so which direction is easier isn't settled.", "In meV per magnetic atom, the energy along a less that along c is made of −0.0199 from spin–orbit coupling in second variation and +0.0098 from the dipolar fields between the atoms (without a sample's shape). Half the change in each element's spin–orbit energy is Mn +0.0017, Fe −0.0203, Al +0.0000, S −0.0015. That splits what two elements cause together equally between them, and would add up to the first part if second order were exact.", "Orbital moments are means over a site's atoms, projected on orthogonalised (Löwdin) atomic orbitals, in second variation, and positive where parallel to the atom's spin.", "The dipolar part is summed over the spin density of the run without spin–orbit coupling. It leaves out each atom's field on itself, taking an atom to be all the points that lie nearest to it. With touching spheres as the atoms, it would be +0.0100 meV per magnetic atom, in place of +0.0098.", "In its projected form, r²SCAN sees the spin density only along the direction that is being tested, so a tilt of the spins away from that direction has no exchange field. Symmetry lets the spins cant when they lie along some of these directions. The projected form leaves out the energy of that canting, which can exceed the whole anisotropy, and reverse its sign. Second variation in the multicollinear form, which includes canting but can also give an ion a false anisotropy, above all one of spin ½, would make the whole energy along a less that along c −0.047 meV per magnetic atom, in place of −0.010.", "The finest k-mesh has 576 points, with a smearing of 0.1 eV. The directions are compared by their free energies at that smearing. The PAW data and the cutoff, of 561 eV, are the defaults of the DFT code."]}, "run_times": {"this_property": ["r²SCAN single point (28 atoms, 72 k-points, spin-polarised): 53 s on 8 vCPUs (Intel Xeon).", "NumPy and SciPy, dipolar sum over the spin density: 25 s on 8 vCPUs (Intel Xeon).", "r²SCAN single point with force-theorem magnetic anisotropy, continued from the converged state, 2 runs (28 atoms, 72 k-points, 576-point k-mesh for the non-self-consistent bands, spin-polarised): 5.8 to 8.4 min each on 8 vCPUs (Intel Xeon).", "Together these used 2.1 vCPU-hours."]}}